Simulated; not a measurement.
{"formula": "NiO", "space_group": "Fm-3m", "property": "core-level shift in X-ray photoemission", "of": {"line": "O 1s", "reference": "IrO₂, in space group 136"}, "method": {"name": "r²SCAN without a U or spin–orbit coupling, with a core electron taken out of one atom in a supercell of 64 atoms, and the valence electrons relaxed (ΔSCF). Our own script subtracts the reference crystal's result", "program": "VASP 6.6.1, with our DFT code and pydefect 0.10.1 for a charged supercell's images", "known_error": "Our only tests on magnets were ten lines of Fe, Co, Ni, NiO, Co₃Sn₂S₂, CuBi₂O₄ and VN (to which r²SCAN gives moments), of which divalent Cu's lay 1.5 eV below the measured one, and the others from 0.7 below to 0.4 above, while in ionic oxides without moments most lines were about 1 eV too high."}, "notes": ["The spins were started in the crystal's antiferromagnetic order, but without its U. The reference, IrO₂, is calculated with no moments allowed, so any shift includes what the moments themselves do.", "The hole leaves the supercell charged. The screening part includes a correction of +0.42 eV for its periodic images, with the electrons' permittivity of 5.8 that our DFT code gives in PBEsol+U.", "Counted from the valence band's top, as the known error's measurements of such crystals are too, a shift tells as much of that top as of the atom's charge. Counted from the Fermi level, as most spectra are, the line would lie higher by up to that top's real distance from the conduction band. The top is r²SCAN's, whose error differs between kinds of state, so a small shift between two crystals with unlike tops may be the functional's.", "A positive shift is a higher binding energy than the reference's. The initial-state part is from the level's depth in the ground state, and the screening part is positive where the hole is screened less well than in the reference. Satellites, vibrations and surfaces are left out.", "The level's depth is from the crystal's own cell, and the screening part from two runs of the supercell with the same settings, with the hole and without. There the hole's atom is a species of its own, and the others may have softer PAW files.", "The reference was calculated at its measured structure.", "The remaining notes are on the crystal's structure and ground state.", "In our tests on oxides of divalent Mn or Ni, the gap in r²SCAN with a U was mostly too narrow, by up to 1.8 eV.", "r²SCAN+U can choose the wrong magnetic order, or give one to a crystal that really has none."], "caution": "The crystal's structure or ground state is in some doubt; see the notes after the results.", "structure": {"cell": {"a": 4.183}, "sites": [["Ni", "4a", 0, 0, 0], ["O", "4b", 0.5, 0.5, 0.5]], "relaxed_in": "r²SCAN+U (U = 2.4 eV on Ni)", "starting_structure": "a measured one from the Crystallography Open Database"}, "values": {"binding_energy_from_the_valence_band_top_eV": 529.21, "binding_energy_shift_eV": -0.79, "initial_state_part_eV": -1.82, "screening_part_eV": 1.02, "counted_from": "the valence band's top", "reference_counted_from": "the Fermi level"}, "ground_state": {"method": "r²SCAN+U", "program": "our DFT code", "energy_above_hull_meV_per_atom": 0, "magnetic_order": "antiferromagnetic"}, "notes_on_the_results": {"notes": ["The remaining notes are on the crystal's structure and ground state.", "The lowest calculated mixture of competing phases rests on the fitted energy of Ni, with which that metal's compounds are usually off by 0.1 eV for each of its atoms, and seldom by over 0.3. Alloys and other metal-rich compounds of Ni are left out in r²SCAN+U, and one of them might lower the mixture."]}, "run_times": {"this_property": ["Our DFT code, PBEsol+U DFPT permittivity and Born charges with their ground state (4 atoms, 500 k-points, 600-point k-mesh for the field's response in a reduced basis, spin-polarised): 97 s on 4 vCPUs (AMD EPYC).", "pydefect, image-charge correction: 2 s on 4 vCPUs (AMD EPYC).", "Its runs, timed or not, include those on its reference."]}}